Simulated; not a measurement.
{"formula": "Ba2CaRe2N6", "space_group": "C2/m", "property": "Bader charges", "method": {"name": "r²SCAN, with Bader's analysis of the density", "program": "our DFT code", "known_error": "In our tests on over 100 crystals, our DFT code's and VASP's mean charges of an element differed by 0.01 e in the median, and by about 0.3 e at most, in perchlorates, where our DFT code's match a calculation with all the electrons."}, "notes": ["A Bader charge is not an oxidation state: in a salt it's usually smaller, and in an alloy it also counts how the atoms share the space.", "Our own script averages the atoms' charges, and gives any maximum of the density on a bond between two like atoms of a non-metal or metalloid to those atoms.", "The values leave out spin–orbit coupling.", "The remaining notes are on the crystal's structure and ground state.", "The gap in r²SCAN is typically 20 to 30% too narrow, by our tests."], "values": {"mean_charges_e": {"Ba": 1.54, "Ca": 1.58, "Re": 1.71, "N": -1.35}, "mean_basin_volumes_Å3": {"Ba": 25.6, "Ca": 12.3, "Re": 15.6, "N": 18.2}}, "structure": {"cell": {"a": 10.776, "b": 6.174, "c": 7.231, "beta": 122.06}, "sites": [["Ba", "4i", 0.2123, 0, 0.6974], ["Ca", "2a", 0, 0, 0], ["Re", "4i", 0.4646, 0, 0.2953], ["N", "4i", 0.2706, 0, 0.1375], ["N", "8j", 0.0513, 0.2617, 0.2814]], "relaxed_in": "r²SCAN", "starting_structure": "a calculated one from the Alexandria database"}, "ground_state": {"method": "r²SCAN", "program": "our DFT code", "energy_above_hull_meV_per_atom": 0, "magnetic_order": "none"}, "run_times": {"this_property": ["Our DFT code, r²SCAN single point with Bader charges (11 atoms, 180 k-points): 27 s on 4 vCPUs (Intel Xeon)."]}}